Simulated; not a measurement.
{"series": "MoI2*, on the clean faces of conductors", "what_changes": "the face", "about": "These values are gathered from the members' own records, and the series may have further members that aren't given here. A pair of members is compared in the methods that have both. The methods disagree on it if two put it in opposite orders, each by more than any stated margin, and it's otherwise too close to tell if one is within that margin. Signs are counted likewise. A percentage is null where the mean size is within the margin. Agreement between methods doesn't show that they're right.", "quantities": [{"quantity": "the energy of Mo(solid) + 2 HI(g) → MoI2* + H2(g), in eV", "methods_and_checks": ["Plane-wave PAW DFT. rev-vdW-DF2 made the structures and vibrations, from starts that learned potentials proposed, and r²SCAN+rVV10, optB88-vdW and RPBE are single points on those structures. optB88-vdW is close kin to rev-vdW-DF2, so their agreement shows little, and RPBE has no dispersion, so it binds large fragments too weakly. A star marks what is adsorbed. Each fragment is alone in its cell on a clean face, where a film that grows is crowded and rough. Energies are electronic, with no zero-point energy unless they say so. Against 9 binding energies of H, O and small molecules on Ru, Rh and Ir, derived from measurements, the mean absolute error was 0.33 eV (29% of the mean size) in rev-vdW-DF2, 0.49 (43%) in r²SCAN+rVV10, 0.33 (29%) in optB88-vdW and 0.29 (25%) in RPBE. In rev-vdW-DF2, all of them were too strong. RPBE's error is mostly that of NH₃ and two alkanes, which it binds too weakly or not at all. In rev-vdW-DF2, 7 differences between them of over 0.2 eV (0.61 on average) were 25% off, and 100% had the right sign. So rev-vdW-DF2 missed our pass mark (0.2 eV and 25%, with differences under 50% off and 85% right in sign). Trends between faces are barely tested. No measured case had a halogen, a precursor or a large ligand, or was on Mo or a compound. In all 26 whole reactions that were checked against tabulated enthalpies (of metal halides, carbonyls and RuO₄), all four methods put the way from the gaseous precursor to the film too far uphill, by a mean 1.6 to 1.9 eV a molecule (47% to 57% of the mean size). Their spread doesn't show this error, and how it's shared among the steps is unknown."], "members": [{"member": "Mo(110)", "note": "In DFT 1 of its 5 starts didn't stay whole, and the lowest of those became MoI* + I*, so this minimum may be a high and short-lived one, whose energy is no guide to how strongly the face binds it.", "rev-vdW-DF2": -4.01, "r²SCAN+rVV10": -4.34, "optB88-vdW": -4.08, "RPBE": -2.97}, {"member": "Mo(111)", "rev-vdW-DF2": -4.99, "r²SCAN+rVV10": -5.48, "optB88-vdW": -5.0, "RPBE": -3.99}, {"member": "Mo(321)", "note": "In DFT 2 of its 5 starts didn't stay whole, and the lowest of those became MoI* + I*, so this minimum may be a high and short-lived one, whose energy is no guide to how strongly the face binds it.", "rev-vdW-DF2": -4.95, "r²SCAN+rVV10": -5.41, "optB88-vdW": -4.99, "RPBE": -4.01}, {"member": "Mo₃Si(110)", "rev-vdW-DF2": -2.88, "r²SCAN+rVV10": -2.98, "optB88-vdW": -2.96, "RPBE": -1.99}, {"member": "Mo₅Si₃(110)", "rev-vdW-DF2": -3.54, "r²SCAN+rVV10": -3.82, "optB88-vdW": -3.55, "RPBE": -2.49}, {"member": "hexagonal MoSi₂(10-11)", "rev-vdW-DF2": -2.44, "r²SCAN+rVV10": -2.74, "optB88-vdW": -2.54, "RPBE": -1.77}, {"member": "tetragonal MoSi₂(110)", "rev-vdW-DF2": -2.88, "r²SCAN+rVV10": -3.05, "optB88-vdW": -3.02, "RPBE": -1.98}, {"member": "tetragonal MoSi₂(112)", "rev-vdW-DF2": -3.35, "r²SCAN+rVV10": -3.73, "optB88-vdW": -3.41, "RPBE": -2.78}, {"member": "β-Mo₂N(001)", "note": "It had the program's warning on its electronic state: density in vacuum.", "rev-vdW-DF2": -3.08, "r²SCAN+rVV10": -3.46, "optB88-vdW": -3.26, "RPBE": -1.95}], "agreement": {"margin": 0.05, "all methods but RPBE": {"on_each_member's_sign": {"agree": 9, "disagree": 0}, "on_each_pair's_order": {"agree": 34, "disagree": 0, "too_close_to_tell": 2}}, "all methods": {"on_each_member's_sign": {"agree": 9, "disagree": 0}, "on_each_pair's_order": {"agree": 31, "disagree": 1, "too_close_to_tell": 4}}, "r²SCAN+rVV10 against rev-vdW-DF2": {"on_each_member's_sign": {"agree": 9, "disagree": 0}, "on_each_pair's_order": {"agree": 34, "disagree": 0, "too_close_to_tell": 2}, "mean_difference": -0.321, "mean_absolute_difference_as_percent_of_the_mean_size": 9.0, "mean_absolute_difference_in_changes_between_members_as_percent_of_their_mean_size": 14.2}, "optB88-vdW against rev-vdW-DF2": {"on_each_member's_sign": {"agree": 9, "disagree": 0}, "on_each_pair's_order": {"agree": 34, "disagree": 0, "too_close_to_tell": 2}, "mean_difference": -0.0767, "mean_absolute_difference_as_percent_of_the_mean_size": 2.1, "mean_absolute_difference_in_changes_between_members_as_percent_of_their_mean_size": 6.3}, "RPBE against rev-vdW-DF2": {"on_each_member's_sign": {"agree": 9, "disagree": 0}, "on_each_pair's_order": {"agree": 31, "disagree": 1, "too_close_to_tell": 4}, "mean_difference": 0.91, "mean_absolute_difference_as_percent_of_the_mean_size": 25.5, "mean_absolute_difference_in_changes_between_members_as_percent_of_their_mean_size": 19.8}}}]}